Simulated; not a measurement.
{"formula": "Na2Ti2Sb2O", "space_group": "I4/mmm", "property": "sound speeds, the Debye temperature, and rough estimates of the thermal conductivity", "method": {"name": "Christoffel's equation for sound, starting from the crystal as relaxed in BEEF-vdW", "program": "VASP 6.6.1", "in_general": "The elastic constants, from strained cells in the ground state's own method, give the speeds and the Debye temperature. Cahill's model gives the conductivity of a glass, and Slack's formula a rough one for the crystal, with no scattering calculated and the anharmonicity guessed from Poisson's ratio. In our test on 51 measured crystals, with r²SCAN's elastic constants, Slack's was typically off by a factor of 2.6, either way. The ground state's own program gives the stresses. Our own scripts fit the elastic constants to them, and apply the published formulas.", "caveats": ["The ground state's runs didn't search the filling of the open d or f shell, so a state of lower energy, perhaps with a gap, may have been missed."]}, "values": {"longitudinal_sound_speed_of_a_polycrystal_in_km/s": null, "shear_sound_speed_of_a_polycrystal_in_km/s": null, "Debye_mean_of_the_sound_speeds_in_km/s": null, "highest_sound_speed_in_any_direction_in_km/s": null, "lowest_sound_speed_in_any_direction_in_km/s": null, "acoustic_impedance_of_a_polycrystal_in_MRayl": null, "Debye_temperature_from_the_elastic_constants_in_K": null, "least_lattice_thermal_conductivity_at_300_K_by_Cahill's_model_in_W/(m_K)": null, "lattice_thermal_conductivity_at_300_K_by_Slack's_formula_in_W/(m_K)": null}, "structure": {"cell": {"a": 4.187, "c": 16.698}, "sites": [["Na", "4e", 0, 0, 0.1813], ["Ti", "4c", 0, 0.5, 0], ["Sb", "4e", 0, 0, 0.3784], ["O", "2a", 0, 0, 0]], "relaxed_in": "BEEF-vdW", "starting_structure": "a measured one from the Crystallography Open Database"}, "notes_on_the_results": {"notes": ["Sound, from the elastic constants by VASP's BEEF-vdW: not settled, since a strained cell's calculation failed."]}, "run_times": {"this_calculation": ["The learned potential PET-OMat, finite-difference Hessian to precondition DFT's relaxation, 2 runs (14 atoms): 11 to 12 s each on 4 vCPUs (Intel Xeon).", "VASP, BEEF-vdW relaxation in a fixed cell for the elastic constants (14 atoms, 1,008 k-points, spin-polarised, 4 steps): 5.1 h on 16 vCPUs (AMD EPYC).", "VASP, BEEF-vdW relaxation in a fixed cell for the elastic constants, unfinished (14 atoms, 1,008 k-points, spin-polarised): 6.0 h on 16 vCPUs (AMD EPYC).", "Together these used 177 vCPU-hours."]}}